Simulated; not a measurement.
{"formula": "MnFePt2", "space_group": "Cmmm", "property": "orbital make-up of the electronic states", "method": {"name": "r²SCAN, with Löwdin's projections of the states", "program": "our DFT code", "known_error": "In our tests on 61 crystals, our DFT code and VASP agreed within 0.05 eV on a centre and 1 point on a share nine times in ten, but another choice of orbitals often changes a share by 10 to 60% of itself, and typically moves a centre by 0.1 eV, or by 0.3 for an early metal's d and 0.7 for a metal's p."}, "notes": ["Our DFT code projects the states on free atoms' orbitals, made orthogonal by Löwdin's method, and our own script averages over energy, so counts and shares are approximate.", "A shell's centre is the mean energy of the middle 80% of its filled states, over all its element's atoms, and its marks are the means around their 10% and 90% points. Its count includes its share of the bonds, so a formally empty shell has one too.", "Energies are from the Fermi level, and states are counted down to −12 eV. A shell may have gaps between its marks, so its centre is a mean and needn't be a level. Weight in a distant band can pull a mark far out, and the centre too.", "Densities of states are of both spins, and are converged to about 5%, except beside narrow peaks and in dips. Those at the Fermi level are averaged over about 0.1 eV, so beside a steep edge they take in its tail.", "The rest of the states lies in shells that aren't named, such as most elements' outer s, or in no orbital, as between the atoms. Most metals' empty p shells aren't projected on, so their neighbours' counts and shares take in part of that weight.", "These states are calculated without spin–orbit coupling, which would split Pt 5d.", "The remaining notes are on the crystal's structure and ground state.", "r²SCAN puts the magnetic metals Cr, Fe and Co too low in energy beside many of their compounds, so one that has been made can seem unstable, most of all where that element is among its competing phases.", "r²SCAN can give a metal moments that are too large, or that the real one lacks, and can choose the wrong order."], "caution": "The crystal's structure or ground state is in some doubt; see the notes after the results.", "values": {"filled_shells": {"Mn 3d": {"electrons_per_atom": 5.5, "centre_eV": -3.07, "lower_mark_eV": -5.4, "upper_mark_eV": -1.1}, "Fe 3d": {"electrons_per_atom": 6.5, "centre_eV": -3.8, "lower_mark_eV": -5.8, "upper_mark_eV": -1.1}, "Pt 5d": {"electrons_per_atom": 9.1, "centre_eV": -3.84, "lower_mark_eV": -6.0, "upper_mark_eV": -1.6}}, "states_at_the_fermi_level_per_eV_per_atom": 0.51, "mean_states_per_eV_per_atom_in_ranges_from_the_fermi_level": {"−1.5 to 0 eV": 0.67, "−0.3 to 0 eV": 0.47, "0 to 0.3 eV": 0.54, "0 to 1.5 eV": 0.83}, "shares_at_the_fermi_level_percent": {"Fe 3d": 46, "Pt 5d": 24, "Mn 3d": 11, "the rest": 19}, "states_at_the_fermi_level_per_eV_per_atom_of_its_element": {"Mn 3d": 0.22, "Fe 3d": 0.93, "Pt 5d": 0.24}}, "structure": {"cell": {"a": 5.615, "b": 7.268, "c": 2.804}, "sites": [["Mn", "2a", 0, 0, 0], ["Fe", "2b", 0.5, 0, 0], ["Pt", "4f", 0.25, 0.25, 0.5]], "relaxed_in": "r²SCAN", "starting_structure": "a calculated one from the Alexandria database"}, "ground_state": {"method": "r²SCAN", "program": "our DFT code", "energy_above_hull_meV_per_atom": 33, "magnetic_order": "antiferromagnetic"}, "notes_on_the_results": {"notes": ["Within 1.5 eV of the Fermi level the density of states, per eV and atom and averaged over about 0.1 eV, is highest (1.41) at +1.15 eV. Within 1.5 eV of the Fermi level it is lowest (0.33) at +0.45 eV.", "The remaining notes are on the crystal's structure and ground state.", "Another structure of this formula, one from the Materials Project in space group P4/mmm, lies 15 meV per atom below the crystal."]}, "run_times": {"this_property": ["Our DFT code, r²SCAN single point with density of states (8 atoms, 448 k-points, 2,700-point k-mesh for the density of states, spin-polarised): 44 s on 16 vCPUs (Intel Xeon)."]}}